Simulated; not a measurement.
{"formula": "PtTe", "space_group": "Cmcm", "property": "electric field gradients and quadrupole couplings", "method": {"name": "r²SCAN", "program": "dft", "known_error": "These runs use's own PAW data, which differ from the ground state's."}, "notes": ["The gradients are for atoms at rest. Vzz is the tensor's principal value of largest size.", "Spin–orbit coupling is left out, which can move the gradients at and beside Pt and Te. In our tests it moved some heavy elements' by next to nothing, and Bi's in Bi₂Se₃ by over half.", "We haven't compared a gradient at Pt with measurement, so the known error doesn't cover it."], "caution": "Some of these results are doubtful; see the notes after them.", "values": {"sites": {"Pt": {"Vzz_1e21_V_per_m2": -17.4, "asymmetry": 0.9, "Vzz_axis": "along c"}, "Te": {"Vzz_1e21_V_per_m2": 14.4, "asymmetry": 0.26}}}, "structure": {"cell": {"a": 5.385, "b": 7.609, "c": 4.362}, "sites": [["Pt", "4c", 0, 0.1113, 0.25], ["Te", "4c", 0, 0.6932, 0.25]], "relaxed_in": "r²SCAN", "starting_structure": "a calculated one from the Alexandria database"}, "ground_state": {"method": "r²SCAN", "program": "dft", "energy_above_hull_meV_per_atom": 109, "magnetic_order": "none"}, "notes_on_the_results": {"notes": ["By Löwdin's projections in the DFT code, Pt's d orbitals hold 9.03 electrons, and dxy + dx²−y² − (dxz + dyz)/2 − dz² is +0.09, with z along the axis of Vzz. These counts move charge from anions to cations, so they compare only between sites with like neighbours, and to about 0.03 electron. A positive imbalance makes Vzz more positive, but uneven p orbitals, which aren't counted, often outweigh it.", "The gradient at Pt is what is left of large parts that cancel.", "At Te, a coarser mesh of k-points may change the gradient by up to a quarter, or by 0.04 × 10²¹ V/m² where it is small.", "Where the asymmetry is near 1, Vzz's sign and axis say little.", "The remaining notes are on the crystal's structure and ground state.", "The crystal lies 109 meV per atom above another structure of this formula, a measured one (COD 8104022) in space group R-3m."]}, "run_times": {"this_property": ["r²SCAN single point with electric field gradients (4 atoms, 11,466 k-points): 29 s on 16 vCPUs (Intel Xeon).", "r²SCAN single point with electric field gradients on a coarser k-mesh as a check (4 atoms, 4,500 k-points): 86 s on 4 vCPUs (Intel Xeon).", "r²SCAN single point (4 atoms, 2,376 k-points): 32 s on 4 vCPUs (AMD EPYC).", "Together these used 16 vCPU-minutes."]}}